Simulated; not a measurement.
{"formula": "Ca7In3N2", "space_group": "Cmmm", "property": "orbital make-up of the electronic states", "method": {"name": "r²SCAN, with Löwdin's projections of the states", "program": "our DFT code", "known_error": "In our tests on 61 crystals, our DFT code and VASP agreed within 0.05 eV on a centre and 1 point on a share nine times in ten, but another choice of orbitals often changes a share by 10 to 60% of itself, and typically moves a centre by 0.1 eV, or by 0.3 for an early metal's d and 0.7 for a metal's p."}, "notes": ["Our DFT code projects the states on free atoms' orbitals, made orthogonal by Löwdin's method, and our own script averages over energy, so counts and shares are approximate.", "A shell's centre is the mean energy of the middle 80% of its filled states, over all its element's atoms, and its marks are the means around their 10% and 90% points. Its count includes its share of the bonds, so a formally empty shell has one too.", "What a shell has below the lowest energy that is counted, as in the 2s bands of N, O and F, is left out, so its count can be short.", "Energies are from the Fermi level, and states are counted down to −12 eV, or −17 for In 5s. A shell may have gaps between its marks, so its centre is a mean and needn't be a level. Weight in a distant band can pull a mark far out, and the centre too.", "Densities of states are of both spins, and are converged to about 5%, except beside narrow peaks and in dips. Those at the Fermi level are averaged over about 0.1 eV, so beside a steep edge they take in its tail.", "The rest of the states lies in shells that aren't named, such as most elements' outer s, or in no orbital, as between the atoms. Most metals' empty p shells aren't projected on, so their neighbours' counts and shares take in part of that weight.", "The empty d shell of Ca is projected on for the shares, and not for the counts.", "The d shell of Ca is wide enough to take in part of the neighbours' states, so its weight at the Fermi level can be too high.", "These states are calculated without spin–orbit coupling, which would split In 5p."], "values": {"filled_shells": {"In 5s": {"electrons_per_atom": 1.5, "centre_eV": -5.11, "lower_mark_eV": -6.5, "upper_mark_eV": -2.7}, "In 5p": {"electrons_per_atom": 3.1, "centre_eV": -1.04, "lower_mark_eV": -3.3, "upper_mark_eV": -0.2}, "N 2p": {"electrons_per_atom": 4.9, "centre_eV": -1.86, "lower_mark_eV": -2.6, "upper_mark_eV": -1.0}}, "states_at_the_fermi_level_per_eV_per_atom": 0.46, "mean_states_per_eV_per_atom_in_ranges_from_the_fermi_level": {"−1.5 to 0 eV": 0.67, "−0.3 to 0 eV": 0.6, "0 to 0.3 eV": 0.41, "0 to 1.5 eV": 0.23}, "shares_at_the_fermi_level_percent": {"In 5p": 53, "Ca 3d": 38, "N 2p": 3, "In 5s": 1, "the rest": 5}, "states_at_the_fermi_level_per_eV_per_atom_of_its_element": {"Ca 3d": 0.29, "In 5s": 0.022, "In 5p": 0.97, "N 2p": 0.091}}, "structure": {"cell": {"a": 4.895, "b": 24.673, "c": 4.884}, "sites": [["Ca", "2a", 0, 0, 0], ["Ca", "4i", 0, 0.1964, 0], ["Ca", "4i", 0, 0.3991, 0], ["Ca", "4j", 0, 0.0996, 0.5], ["In", "2c", 0.5, 0, 0.5], ["In", "4j", 0, 0.2895, 0.5], ["N", "4i", 0, 0.1026, 0]], "relaxed_in": "r²SCAN", "starting_structure": "a calculated one, made by putting other elements into a structure from the Materials Project or the Crystallography Open Database and relaxing it with the learned potential PET-OMat"}, "ground_state": {"method": "r²SCAN", "program": "our DFT code", "energy_above_hull_meV_per_atom": 19, "magnetic_order": "none"}, "notes_on_the_results": {"notes": ["Within 1.5 eV of the Fermi level the density of states, per eV and atom and averaged over about 0.1 eV, is highest (0.94) at −1.35 eV. It stays above half of that from −2.78 to −0.03 eV, which reaches beyond those 1.5 eV. Within 1.5 eV of the Fermi level it is lowest (0.082) at +0.85 eV."]}, "run_times": {"this_property": ["Our DFT code, r²SCAN single point with density of states, 2 runs (12 atoms, 448 k-points, 14×14×14 k-mesh for the density of states): 56 to 66 s each on 16 vCPUs (AMD EPYC).", "Of these, the runs added for the analysis of the shells (methods run: r²SCAN) used 18 vCPU-minutes.", "Of these, the runs added for the analysis of the Fermi level (methods run: r²SCAN) used 15 vCPU-minutes.", "A calculation may also rest on runs that weren't added for it."]}}